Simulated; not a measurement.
{"formula": "CaEu(CN2)Cl2", "space_group": "Cm", "property": "refractive index and optical absorption", "method": {"name": "r²SCAN by independent particles, moved to HSE06's gap, without excitons, local fields, phonons or spin–orbit coupling", "program": "dft", "known_error": "We have no test on magnets, and in our tests on 54 other crystals with direct gaps over 1.2 eV, it missed the refractive index measured below the gap by 3% on average."}, "notes": ["The onsets share the error of HSE06's gap. In our tests on three rock-salt chalcogenides of divalent europium, HSE06's gap was 1 to 1.5 eV narrower than the measured one, and we have no test on its other compounds.", "Coordinates of k are in the reciprocal axes of the conventional cell.", "The remaining notes are on the crystal's structure and ground state.", "r²SCAN can make the volume of a compound of divalent Eu 5% too small.", "r²SCAN puts europium's filled 4f states too high, so the real gap may be much wider than r²SCAN's.", "r²SCAN can choose the wrong magnetic order, or give one to a crystal that really has none."], "caution": "Some of these results are doubtful; see the notes after them.", "values": {"refractive_index_at_long_wavelengths": 1.81, "electronic_permittivity": 3.29, "refractive_index_at_589_nm": 1.86, "refractive_index_at_589_nm_by_polarisation": {"at 25° from c": 1.76, "along b": 1.79, "at 17° from a": 2.01}, "birefringence_at_long_wavelengths": 0.228, "birefringence_at_589_nm": 0.246, "abbe_number": 21, "onset_of_direct_absorption_at_1_per_μm_eV": 3.47, "onset_above_band_gap_eV": 0.08, "onset_of_direct_absorption_at_10_per_μm_eV": 3.56, "direct_absorption_at_589_nm_per_μm": 0, "efficiency_of_an_ideal_solar_cell_0.5_μm_thick_by_direct_absorption_percent": 1.4}, "structure": {"cell": {"a": 9.488, "b": 4.083, "c": 7.085, "beta": 98.25}, "sites": [["Ca", "2a", 0, 0, 0], ["Eu", "2a", 0.3684, 0, 0.5429], ["C", "2a", 0.6865, 0, 0.7836], ["N", "2a", 0.5693, 0, 0.8384], ["N", "2a", 0.8038, 0, 0.7294], ["Cl", "2a", 0.059, 0, 0.4143], ["Cl", "2a", 0.3149, 0, 0.1194]], "relaxed_in": "r²SCAN", "starting_structure": "a calculated one from the Open Quantum Materials Database"}, "ground_state": {"method": "r²SCAN", "program": "dft", "energy_above_hull_meV_per_atom": 6, "magnetic_order": "ferromagnetic", "kind_of_order_is_decided_in_this_method": false}, "notes_on_the_results": {"notes": ["Every transition is moved up by 2.07 eV, which makes the least direct gap 3.41 eV, as in HSE06. The band gap in HSE06 is 3.39 eV, and without phonons nothing is absorbed between the two.", "The transition across r²SCAN's least direct gap, at the zone-boundary point k = (1, 0, 0), is forbidden or nearly so: its Kane energy 2|p|²/m is under 0.01 eV. No transition at that point up to 3.0 eV higher has a mean Kane energy of 1 eV.", "The polarisations' onsets lie close together: their spread, from where one reaches 1 per μm to where all do, is 0.06 eV.", "Up to 10 eV, the mean ε₂, smoothed by 0.1 eV, has peaks of 1.9 at 3.7 eV, 0.83 at 4.3 eV, 0.57 at 5.3 eV and 2.9 at 7.9 eV.", "The shift exceeds the gap that it corrects, so the strength of the absorption near the edge is uncertain. Where that absorption is strong, the index is uncertain too, even at long wavelengths. In a magnet one shift for all transitions is crude, and those within an ion's own shell, which colour many such crystals, are missing. Local fields, which are strong in a molecule or a molecular ion, would lower the index most along its bonds, and can halve the birefringence. r²SCAN misplaces the f levels of Eu, so the transitions from or to them are unreliable.", "The remaining notes are on the crystal's structure and ground state.", "The magnetic order is undecided, since the lowest states are too close to rank with confidence.", "The gap depends on the order: in r²SCAN and on the same k-points, another state, with opposed spins and no net moment, has a gap that is 0.09 eV wider."]}, "run_times": {"this_property": ["HSE06 single point with band energies (7 atoms, 60 k-points, bands at 5 k-points, spin-polarised): 18 s on 16 vCPUs (Intel Xeon).", "r²SCAN single point with independent-particle optics (7 atoms, 320 k-points, 80-point k-mesh for the optics, 75 bands, k·p interpolation between the k-points, spin-polarised): 32 s on 16 vCPUs (Intel Xeon).", "r²SCAN single point with independent-particle optics (7 atoms, 320 k-points, 1 k-point for the optics, 28 empty bands, spin-polarised): 29 s on 16 vCPUs (Intel Xeon).", "Together these used 21 vCPU-minutes."]}}